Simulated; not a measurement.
{"property": "how strain changes a hop's barrier", "host": "fluorite-type CaF2", "formula": "CaF2", "defect": "Sn on a site of Ca paired with a vacancy of Ca", "symbol": "Sn_Ca–v_Ca", "method": "Plane-wave PAW DFT, in a supercell of 120 sites with one k-point away from Γ, Gaussian smearing of 0.01 eV and no symmetry, at 0 K and without vibrations, dispersion or spin–orbit coupling. The starts are the lowest form and the highest saddle of the lowest path for long-range travel that a search with elastic bands had found in r²SCAN, without strain and with an older build. That path keeps the vacancy within 5.5 Å of the guest. r²SCAN relaxed the atoms to 0.005 eV/Å without strain, and to 0.01 at each strain of the series. The saddle, to twice those forces, came from a minimum-mode search that tested its curvature and order once but not its ends, and was mostly followed by relaxations across that mode and our own Newton steps along it. HSE06 and PBEsol each moved the atoms again, without strain. Each method has its own lattice and elastic constants, and its cutoff's middle is 570 eV in r²SCAN, 510 eV in HSE06 and 510 eV in PBEsol. Each relaxed cell was searched for lower electronic states. A strained one starts from the unstrained structure and magnetic order, so another form may come lower under strain. Dipoles come from the stress less the perfect supercell's, averaged over the defect's own symmetry.", "known_error": "This kind missed its check against measurements. The main methods missed five measured migration volumes, all small, by 93% of their mean size on average. Only one was in a host with a gap, germanium, where r²SCAN has the right sign but over twice the size. No saddle's anisotropy was checked. A migration volume can depend on the supercell's size, mostly in oxides and Ge. In r²SCAN a larger supercell changed 13 of 77 migration volumes by over 10% and 0.5 Å³, with a median of 19% among those. Ten of them were among the 32 in oxides, and two among the five in Ge.", "definitions": "Strain and stress are positive in tension. The conventional cell's a lies along x and its b in the plane of x and y, and tensors are listed as xx, yy, zz, yz, xz and xy. The elastic dipole is minus the formation energy's slope in the strain, with the atoms' chemical potentials fixed. The relaxation volume is that energy's slope in the pressure, where 1 Å³ is 6.24 meV/GPa. It's the crystal's change of volume at a fixed number of sites. An atom's listed neighbours are only its nearest, and may leave out bonds that are over about a tenth longer. So these volumes and the series leave out the new site that a vacancy's atom may take elsewhere, which its formation volume and enthalpy would include. The barrier is the saddle's energy over the lowest form's, which needn't lie beside it, and leaves out the defect's formation. The migration dipole is the saddle's less the mean over the lowest form's orientations, and a positive migration volume means that pressure raises the barrier. Under biaxial strain the crystal is a film on the named plane with a free face, and under uniaxial stress a bar along the named direction with free sides, both by linear elasticity. Slopes are for the printed orientation under each equivalent plane or direction. The series takes at each sign the one that lowers the energy most, as if the defect could turn, and does so for the form and the saddle separately, so it gives the easiest copy of this hop, which needn't be enough for long-range travel. The barrier's slopes hold only while a strain splits the lowest form's orientations by less than kT.", "notes": ["Another saddle on the path lay within 0.15 eV of this one, and could become the highest under strain.", "This charge needn't be the stable one at a given Fermi level.", "The series changes the barrier by more than the margin at which the search met another form. No such rival was strained, so at the larger strains this needn't be the barrier to travel."], "host_crystal": {"space_group": "Fm-3m", "a_b_c_Å": {"r²SCAN": [5.438, 5.438, 5.438], "HSE06": [5.468, 5.468, 5.468], "PBEsol": [5.42, 5.42, 5.42]}, "volume_per_atom_Å3": {"r²SCAN": 13.4, "HSE06": 13.62, "PBEsol": 13.27}, "bulk_modulus_GPa": {"r²SCAN": 89, "HSE06": 83, "PBEsol": 86}, "elastic_constants_in_r²SCAN_GPa": {"C11": 172, "C12": 48, "C44": 35}, "band_gap_eV": {"r²SCAN": 8.03, "HSE06": 9.34, "PBEsol": 7.24}, "gap_under_pressure_meV_per_GPa": {"r²SCAN": 67.1, "HSE06": 76.0, "PBEsol": 67.5}}, "lowest_form": {"charge": 0, "net_spin_μB": 0, "structure_in_r²SCAN": {"point_group_within_0.1_Å": "mm2", "in_words": "One Sn has 8 F at 2.03 to 2.16 Å, and lies on a site of Ca, which in the perfect crystal has 8 neighbours at a mean 2.35 Å. A site of Ca, which in the perfect crystal has 8 neighbours at a mean 2.35 Å, is empty, with 8 F at 2.55 to 2.62 Å from its middle. The host's other largest moves are F by 0.35 Å and F by 0.35 Å.", "nearest_atoms_Å": ["Sn -1.36 -1.36 0.00", "F -0.24 -0.23 -1.26", "F -0.25 -0.24 1.30", "F -2.59 -2.58 1.21", "F -2.58 -2.58 -1.23", "F -2.67 -0.14 1.20", "F -0.15 -2.65 1.22", "F -2.66 -0.14 -1.23", "F -0.14 -2.65 -1.22", "F 2.81 -0.13 1.49", "F 2.82 -0.12 -1.49", "F -0.14 2.84 -1.49", "F -0.13 2.85 1.50", "F 2.86 2.87 -1.52", "F 2.87 2.88 1.49"]}, "Bader_charges_and_volumes_in_r²SCAN": "Sn +2.83 e and 9.4 Å³; the perfect host's Ca +1.69 e and 11.3 Å³; the perfect host's F -0.85 e and 14.4 Å³", "elastic_dipole_eV": {"r²SCAN": [1.5, 1.5, -0.5, 0.0, 0.0, 0.2], "HSE06": [1.9, 1.9, -0.2, 0.0, 0.0, 0.3], "PBEsol": [2.2, 2.2, 0.4, 0.0, 0.0, 0.1]}, "relaxation_volume_Å3": {"r²SCAN": 1.4, "HSE06": 2.3, "PBEsol": 3.0}}, "saddle": {"charge": 0, "net_spin_μB": 0, "structure_in_r²SCAN": {"point_group_within_0.1_Å": "1", "in_words": "One Sn has 7 F at 1.99 to 2.08 Å, and lies 0.27 Å from a site of Ca, which in the perfect crystal has 8 neighbours at a mean 2.35 Å. One F has 1 Sn at 1.99 Å and 1 Ca at 2.23 Å, and lies 0.75 Å from a site of F, which in the perfect crystal has 4 neighbours at a mean 2.35 Å. One Ca lies between the sites, with 1 F at 2.08 Å and 4 F at 2.23 to 2.30 Å. A site of Ca, which in the perfect crystal has 8 neighbours at a mean 2.35 Å, is empty, with 1 F at 2.27 Å, 6 F at 2.49 to 2.67 Å and 1 F at 2.87 Å from its middle. A site of Ca, which in the perfect crystal has 8 neighbours at a mean 2.35 Å, is empty, with 5 F at 2.34 to 2.51 Å and 3 F at 2.68 to 2.77 Å from its middle. The host's other largest moves are F by 0.54 Å, F by 0.53 Å, F by 0.47 Å and F by 0.46 Å.", "nearest_atoms_Å": ["Sn -1.72 -1.26 -1.36", "F -1.07 0.02 0.01", "Ca 0.85 0.65 0.97", "F -0.63 0.00 -2.53", "F -0.65 -2.47 -0.12", "F -3.09 0.03 -2.15", "F -3.10 -2.05 -0.09", "F -2.94 -2.42 -2.54", "F -0.47 -2.42 -2.54", "F 2.69 0.36 0.06", "F -0.46 0.44 2.80", "F -0.27 2.59 0.48", "F 2.27 0.45 2.77", "F 2.35 -2.49 0.07", "F -0.50 -2.49 2.97", "F -0.51 3.10 -2.59", "F 2.42 -2.51 3.00", "F -3.48 0.57 0.46", "F 2.43 3.04 0.38", "F 2.44 3.13 -2.65"]}, "Bader_charges_and_volumes_in_r²SCAN": "Sn +2.85 e and 9.2 Å³; F -0.77 e and 14.5 Å³; Ca +1.68 e and 13.1 Å³", "elastic_dipole_eV": {"r²SCAN": [15.7, 6.2, 8.0, 5.5, -2.5, -1.8], "HSE06": [15.9, 7.8, 9.1, 5.5, -2.4, -2.0], "PBEsol": [16.0, 7.4, 9.0, 5.2, -2.3, -1.8]}, "relaxation_volume_Å3": {"r²SCAN": 17.8, "HSE06": 21.0, "PBEsol": 20.0}}, "hop": {"largest_moves_between_its_ends": "Ca by (0.1, -2.0, 0.7) Å", "barrier_eV": {"r²SCAN": 1.93, "HSE06": 1.69, "PBEsol": 1.82}, "migration_dipole_eV": {"r²SCAN": [14.8, 5.4, 7.2, 5.5, -2.5, -1.8], "HSE06": [14.7, 6.6, 7.9, 5.5, -2.4, -2.0], "PBEsol": [14.4, 5.8, 7.4, 5.2, -2.3, -1.8]}, "migration_volume_Å3": {"r²SCAN": 16.4, "HSE06": 18.7, "PBEsol": 17.0}, "slopes_of_the_barrier": {"meV_per_%_of_biaxial_strain": {"(0 0 1)": {"r²SCAN": -162, "HSE06": -172, "PBEsol": -161}, "(0 1 0)": {"r²SCAN": -190, "HSE06": -191, "PBEsol": -185}, "(1 0 0)": {"r²SCAN": -42, "HSE06": -68, "PBEsol": -51}}, "meV_per_%_of_strain_under_uniaxial_stress": {"[1 1 0]": {"r²SCAN": -17, "HSE06": -15, "PBEsol": -15}, "[1 -1 0]": {"r²SCAN": -69, "HSE06": -74, "PBEsol": -68}, "[1 0 -1]": {"r²SCAN": -87, "HSE06": -85, "PBEsol": -82}, "[0 1 1]": {"r²SCAN": -92, "HSE06": -99, "PBEsol": -90}, "[1 0 1]": {"r²SCAN": -13, "HSE06": -14, "PBEsol": -13}, "[0 1 -1]": {"r²SCAN": 70, "HSE06": 63, "PBEsol": 64}}}, "classical_rates_with_an_assumed_prefactor_of_1e13_per_s": {"at_400_°C": {"log10_of_hops_per_s": {"r²SCAN": -1.5, "HSE06": 0.3, "PBEsol": -0.6}, "factor_at_1_GPa_of_pressure": {"r²SCAN": 0.17, "HSE06": 0.13, "PBEsol": 0.16}, "range_of_the_methods_in_decades": 1.8}}}, "agreement_of_the_methods": "Each of the defect's volumes and slopes has 3 methods. Of the 12 that aren't close to zero, they agree on every sign, and their range is a median 9% of the largest size.", "series_in_r²SCAN": {"hydrostatic_pressure": {"volume_change_%": [-1.5, 0.0, 1.5], "pressure_GPa": [1.39, 0.0, -1.29], "lowest_form": {"change_in_formation_energy_meV": [6, 0, -18], "mean_distance_from_Sn_to_its_8_nearest_F_Å": [2.112, 2.117, 2.122], "mean_distance_from_an_empty_site_of_Ca_to_its_neighbours_Å": [2.555, 2.586, 2.617]}, "saddle": {"change_in_formation_energy_meV": [140, 0, -158], "mean_distance_from_Sn_to_its_7_nearest_F_Å": [2.035, 2.038, 2.04], "mean_distance_from_an_empty_site_of_Ca_to_its_neighbours_less_any_that_has_left_its_site_Å": [2.53, 2.556, 2.582]}, "barrier_eV": [2.065, 1.931, 1.79]}, "biaxial_strain_on_(0 0 1)_unless_another_is_named": {"strain_%": [-2.0, -1.0, 0.0, 1.0, 2.0], "stress_GPa": [-4.1, -1.99, 0.0, 1.87, 3.64], "volume_change_per_unit_strain": 1.44, "lowest_form": {"plane": ["(0 1 0)", "(0 1 0)", null, "(0 0 1)", "(0 0 1)"], "change_in_formation_energy_meV": [-46, -12, 0, -45, -116], "mean_distance_from_Sn_to_its_8_nearest_F_Å": [2.107, 2.112, 2.117, 2.121, 2.124], "mean_distance_from_an_empty_site_of_Ca_to_its_neighbours_Å": [2.533, 2.558, 2.586, 2.621, 2.658]}, "saddle": {"plane": ["(1 0 0)", "(1 0 0)", null, "(0 1 0)", "(0 1 0)"], "change_in_formation_energy_meV": [11, 29, 0, -214, -456], "mean_distance_from_Sn_to_its_7_nearest_F_Å": [2.034, 2.036, 2.038, 2.041, 2.044], "mean_distance_from_an_empty_site_of_Ca_to_its_neighbours_less_any_that_has_left_its_site_Å": [2.506, 2.53, 2.556, 2.58, 2.604]}, "barrier_eV": [1.988, 1.972, 1.931, 1.762, 1.591]}, "uniaxial_stress_along_[1 1 0]_unless_another_is_named": {"strain_%": [-1.0, 0.0, 1.0], "stress_GPa": [-1.04, 0.0, 1.02], "volume_change_per_unit_strain": 0.38, "lowest_form": {"direction": ["[1 0 -1]", null, "[1 1 0]"], "change_in_formation_energy_meV": [-3, 0, -15], "mean_distance_from_Sn_to_its_8_nearest_F_Å": [2.116, 2.117, 2.116], "mean_distance_from_an_empty_site_of_Ca_to_its_neighbours_Å": [2.579, 2.586, 2.597]}, "saddle": {"direction": ["[0 1 -1]", null, "[0 1 1]"], "change_in_formation_energy_meV": [-73, 0, -99], "mean_distance_from_Sn_to_its_7_nearest_F_Å": [2.037, 2.038, 2.038], "mean_distance_from_an_empty_site_of_Ca_to_its_neighbours_less_any_that_has_left_its_site_Å": [2.548, 2.556, 2.562]}, "barrier_eV": [1.861, 1.931, 1.846]}}, "run_times": ["r²SCAN relaxation and search for lower states of the perfect supercell, in the DFT code (120 atoms): 142 s on 8 vCPUs (AMD EPYC).", "r²SCAN relaxation and search for lower states, in the DFT code (119 atoms): 421 s on 8 vCPUs (Intel Xeon).", "r²SCAN relaxations and searches for lower states under strain of the perfect supercell, in the DFT code, 8 runs (120 atoms): 169 to 493 s each on 8 vCPUs (AMD EPYC, Intel Xeon).", "r²SCAN relaxations and searches for lower states under strain, in the DFT code (119 atoms): 1,202 s on 8 vCPUs (AMD EPYC 9755).", "r²SCAN saddle search and search for lower states, in the DFT code (119 atoms): 2,112 s on 8 vCPUs (Intel Xeon).", "r²SCAN saddle searches and searches for lower states under strain, in the DFT code (119 atoms): 1,039 s on 8 vCPUs (AMD EPYC 9755).", "HSE06 relaxation and search for lower states of the perfect supercell, in the DFT code (120 atoms): 22 s on one H200.", "HSE06 relaxation and search for lower states, in the DFT code (119 atoms): 24 s on one H100.", "HSE06 saddle search and search for lower states, in the DFT code (119 atoms): 30 s on one H100.", "PBEsol relaxation and search for lower states of the perfect supercell, in the DFT code (120 atoms): 75 s on 8 vCPUs (AMD EPYC).", "PBEsol relaxation and search for lower states, in the DFT code (119 atoms): 80 s on 8 vCPUs (AMD EPYC 9755).", "PBEsol saddle search and search for lower states, in the DFT code (119 atoms): 102 s on 8 vCPUs (AMD EPYC 9755)."]}